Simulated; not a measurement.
{"formula": "Cr2SiO4", "space_group": "Fddd", "property": "relaxed structure and ground state", "method": {"name": "r²SCANh", "program": "dft", "in_general": "The crystal is relaxed with density functional theory in a plane-wave PAW code, using r²SCANh, a hybrid of r²SCAN with a tenth of exact exchange, with spin. DFT starts from a learned potential's guess (PET-MAD or PET-OMat) where that lies near the starting structure, and from the starting structure too where the guess goes far. A few collinear magnetic orders are tried wherever a moment survives, and the relaxation keeps the starting symmetry unless such an order lowers it. All this is at 0 K, for perfectly ordered crystals, without zero-point energy, spin–orbit coupling, a Hubbard U or long-range dispersion forces. Here r²SCAN relaxes each crystal first and searches its magnetic orders. r²SCANh then relaxes it again on a coarser k-mesh, and its energy is corrected to the usual mesh by the change that r²SCAN shows between the two. That leaves an error of about 2 meV per atom in an insulator, and up to 20 in a metal. Where both functionals give a crystal no moments and a gap of over 0.15 eV, and r²SCAN shows that the coarser mesh displaces its structure, that is corrected in the same way."}, "values": {"volume_Å3_per_atom": 10.9, "density_g_per_cm3": 4.27, "formation_energy_eV_per_atom": -2.452, "band_gap_eV": 3.54, "least_direct_gap_eV": 3.58, "magnetic_order": "antiferromagnetic", "net_spin_moment_μB_per_formula_unit": 0.0, "largest_atomic_spin_moment_μB": 2.98}, "structure": {"origin_choice": 2, "cell": {"a": 5.674, "b": 9.669, "c": 11.128}, "sites": [["Cr", "16f", 0.125, 0.4847, 0.125], ["Si", "8a", 0.125, 0.125, 0.125], ["O", "32h", 0.0439, 0.2708, 0.4509]], "relaxed_in": "r²SCANh", "starting_structure": "a measured one from the Crystallography Open Database", "before_relaxation": {"space_group": "Fddd", "origin_choice": 2, "cell": {"a": 5.701, "b": 9.585, "c": 11.165}, "sites": [["Cr", "16f", 0.125, 0.4815, 0.125], ["Si", "8a", 0.125, 0.125, 0.125], ["O", "32h", 0.0434, 0.2696, 0.4516]]}}, "measured": ["Measured at an unlisted temperature: a = 5.701 Å, b = 9.585 Å and c = 11.165 Å (Miletich et al., Physics and Chemistry of Minerals, 1999; COD 9006641). The relaxed volume is 0.1% larger. In the measured cell, the relaxed fractional coordinates put every atom within 0.04 Å of its measured place."], "notes_on_the_results": {"notes": ["Relaxed Cr₂SiO₄: space group Fddd, 14 atoms in the primitive cell, 10.90 Å³ per atom, 4.27 g/cm³", "Neighbours: Cr has 6 O (2 at 1.99, 2 at 2.09 and 2 at 2.78 Å) and 1 Cr at 2.71 Å [CrO₄ square, angles 80 to 101°; 2 more O at 3.14 Å]. Si has 4 O at 1.63 Å [SiO₄ tetrahedron, angles 103 to 117°]. O has 1 Si at 1.63 Å and 3 Cr (1 at 1.99, 1 at 2.09 and 1 at 2.78 Å). The shortest Cr–Si distance is 3.14 Å and Si–Si 3.95 Å.", "Formation energy: −2.452 eV per atom, from antiferromagnetic bcc Cr (space group Im-3m), Si (space group Fd-3m) and O₂ molecules.", "Magnetism: antiferromagnetic, with no net moment. Spins are opposed in all of the Cr–Cr pairs at 2.71 Å and in all at 3.14 Å. The spins form alternating (011) layers, 1.6 to 2.0 Å apart. The moments within atomic spheres, whose radii are about 0.4 of each atom's shortest bond and so grow with it, are Cr ±2.98 μB. r²SCAN searched the magnetic orders from 19 collinear starts, and its best with opposed spins was then relaxed in r²SCANh, as were parallel spins. In r²SCANh it lies 167 meV per Cr below them. In r²SCAN itself, the best order with opposed spins lies 220 meV per Cr below parallel spins.", "r²SCAN had relaxed the crystal to 10.89 Å³ per atom.", "Band gap (r²SCANh): 3.54 eV, indirect, from a point near k = (0.8, 0, 0) to Γ. The least direct gap is 3.58 eV, at Γ. On this structure r²SCAN's gap is 2.30 eV, and direct. Here k is in the reciprocal axes of the conventional cell."]}, "run_times": {"this_calculation": ["r²SCAN single point, 26 runs (spin-polarised): from 6 s (14 atoms, 45 k-points, light settings) to 41 s (28 atoms, 64 k-points, light settings) on 4 vCPUs, summing to 6.5 min.", "r²SCAN single point, 5 runs (spin-polarised): from 7 s (28 atoms, 24 k-points, light settings) to 15 s (28 atoms, 144 k-points) on 16 vCPUs, summing to 55 s.", "r²SCAN relaxation, 5 runs (spin-polarised): from 12 s (14 atoms, 4×4×4 k-mesh, 7 steps) to 42 s (28 atoms, 32 k-points, 5 steps) on 4 vCPUs, summing to 2.2 min.", "r²SCAN relaxation (28 atoms, 32 k-points, spin-polarised, 8 steps): 4 s on one H100 GPU.", "r²SCAN relaxation (28 atoms, 32 k-points, spin-polarised, 13 steps): 12 min on 4 vCPUs (Intel Xeon Platinum 8488C).", "r²SCANh single point, 2 runs (14 atoms, 45 k-points, spin-polarised): 32 to 33 s each on 16 vCPUs (Intel Xeon).", "PBEsol+U single point, 4 runs (14 atoms, 3×3×3 k-mesh, spin-polarised): 4 to 8 s each on 4 vCPUs, summing to 22 s.", "PBEsol+U search for the lowest filling of the orbitals, 2 runs (14 atoms, 3×3×3 k-mesh, spin-polarised, light settings): 12 to 17 s each on 4 vCPUs.", "r²SCANh single point, 2 runs (14 atoms, 45 k-points, spin-polarised): 42 to 62 s each on 16 vCPUs (AMD EPYC).", "r²SCANh relaxation, 2 runs (14 atoms, 45 k-points, spin-polarised): 42 s (5 steps) and 49 s (6 steps) on 16 vCPUs (AMD EPYC).", "r²SCAN single point with band energies, 2 runs (14 atoms, 240 k-points, spin-polarised): 13 s (bands at 4 k-points) and 17 s (bands at 71 k-points) on 16 vCPUs (Intel Xeon).", "r²SCANh single point with band energies (14 atoms, 45 k-points, bands at 2 k-points, spin-polarised): 58 s on 16 vCPUs (Intel Xeon).", "Together these used 3.2 vCPU-hours and 4 s of an H100."]}}